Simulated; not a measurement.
{"formula": "CsUO2(NO3)3", "space_group": "R-3c", "property": "band gap", "method": {"name": "HSE06, without phonons or spin–orbit coupling, but for the values that name the coupling", "program": "dft"}, "notes": ["The nitrate ion also absorbs light near 4.1 eV, by an excitation within the ion, which a band gap leaves out (in water at 303 nm: Holliman et al., 2017, Sci. Rep. 7, 11105).", "The change that spin–orbit coupling makes to the gap is from HSE06 made self-consistent with it.", "Coordinates of k are in the reciprocal axes of the conventional cell."], "values": {"band_gap_eV": 4.95, "gap_type": "direct", "valence_top_at": "zone-boundary point k = (0.5, 0, 0.5)", "conduction_bottom_at": "zone-boundary point k = (0.5, 0, 0.5)", "least_direct_gap_eV": 4.95, "band_gap_with_spin_orbit_eV": 4.66, "least_direct_gap_with_spin_orbit_eV": 4.66}, "structure": {"cell": {"a": 9.688, "c": 19.514}, "sites": [["Cs", "6b", 0, 0, 0], ["U", "6a", 0, 0, 0.25], ["N", "18e", 0.3012, 0, 0.25], ["O", "12c", 0, 0, 0.1595], ["O", "18e", 0.4262, 0, 0.25], ["O", "36f", 0.0384, 0.4999, 0.9123]], "relaxed_in": "r²SCAN", "starting_structure": "a calculated one from the Materials Project"}, "ground_state": {"method": "r²SCAN", "program": "dft", "energy_above_hull_meV_per_atom": 0, "band_gap_eV": 3.08, "band_gap_with_spin_orbit_eV": 2.72, "magnetic_order": "none"}, "notes_on_the_results": {"notes": ["The conduction bands are as low at the zone-boundary point k = (0, 0.5, 1), to within 0.01 eV.", "A uranyl group also absorbs light from about 2.5 eV (Skrodzki et al., 2018, Sci. Rep. 8, 11629), by an excitation within the group, which a band gap leaves out."]}, "run_times": {"this_property": ["HSE06 single point with band energies, 2 runs (32 atoms): 1.7 min (9 k-points, bands at 2 k-points) and 2.6 min (16 k-points, bands at 4 k-points) on 16 vCPUs (AMD EPYC).", "HSE06+SOC single point with band energies (32 atoms, 9 k-points, bands at 2 k-points): 4.3 min on 32 vCPUs (AMD EPYC).", "Together these used 3.5 vCPU-hours."]}}